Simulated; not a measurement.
{"formula": "LiVP2O7", "space_group": "P2_1", "property": "band gap and magnetic moments under pressure", "method": {"name": "r²SCAN+U (U = 1 eV on V), from cells of slightly less and more volume with the shape and atoms relaxed, at 0 K", "program": "dft", "known_error": "In our tests of r²SCAN on nine mostly stiff crystals without moments, the gap's dE/d ln V was on average 1.0 eV from the measured one and its dE/dP 7 meV per GPa, though a soft crystal's error per GPa can be many times that, and those tests say nothing of a magnet's slopes."}, "notes": ["The remaining notes are on the crystal's structure and ground state.", "In our tests on oxides, the gap in r²SCAN with a U missed measured ones by 0.5 eV on average, and was about as often too wide as too narrow.", "r²SCAN+U can choose the wrong magnetic order, or give one to a crystal that really has none."], "caution": "Some of these results are doubtful; see the notes after them.", "values": {"gap_slope_with_pressure_meV_per_GPa": -7.1, "gap_slope_with_log_volume_eV": 0.44, "least_direct_gap_slope_with_log_volume_eV": 0.6, "log_moment_slope_with_log_volume": 0.1, "hydrostatic_bulk_modulus_GPa": 62.6}, "structure": {"cell": {"a": 4.819, "b": 8.16, "c": 6.989, "beta": 108.83}, "sites": [["Li", "2a", 0.1733, 0, 0.1685], ["V", "2a", 0.2143, 0.359, 0.2275], ["P", "2a", 0.213, 0.0733, 0.5853], ["P", "2a", 0.4025, 0.6798, 0.0244], ["O", "2a", 0.0506, 0.5345, 0.3505], ["O", "2a", 0.1341, 0.1586, 0.3827], ["O", "2a", 0.1885, 0.8229, 0.9809], ["O", "2a", 0.2477, 0.516, 0.0072], ["O", "2a", 0.3898, 0.1819, 0.0999], ["O", "2a", 0.3997, 0.9216, 0.5888], ["O", "2a", 0.4058, 0.2064, 0.7439]], "relaxed_in": "r²SCAN+U (U = 1 eV on V)", "starting_structure": "a calculated one from the Materials Project"}, "ground_state": {"method": "r²SCAN+U", "program": "dft", "energy_above_hull_meV_per_atom": 0, "band_gap_eV": 1.7, "magnetic_order": "ferromagnetic"}, "notes_on_the_results": {"notes": ["With 2% less and more volume (steps of 0.02 in ln V), and the shape and atoms relaxed, in the same magnetic order, the pressure changes by +1.27 and −1.23 GPa, which is a bulk modulus of 62.6 GPa. Each 1% of volume changes a by 0.30%, b by 0.40% and c by 0.13%, and the angles too.", "The r²SCAN+U gap changes by −9 meV when squeezed and by +9 meV when stretched, so dE/d ln V is 0.44 eV and dE/dP is −7.1 meV per GPa.", "The least direct gap changes by −12 meV when squeezed and by +12 meV when stretched, so its dE/d ln V is 0.60 eV and its dE/dP is −9.5 meV per GPa.", "The integral of the spin density's size, which is 0.19 μB per atom, changes by −0.19% when squeezed and by +0.20% when stretched, so d ln m/d ln V is 0.10. The net moment doesn't change.", "A slope of under 1 eV in the volume is within the method's error, so even its sign is unsure."]}, "run_times": {"this_property": ["r²SCAN+U relaxation in a fixed cell, 7 runs (22 atoms, 144 k-points, spin-polarised): from 97 s (4 steps) to 2.8 min (6 steps) on 16 vCPUs (AMD EPYC), summing to 16 min.", "r²SCAN+U single point with band energies, 3 runs (22 atoms, 144 k-points, bands at 65 k-points, spin-polarised): 43 to 61 s each on 16 vCPUs (AMD EPYC), summing to 2.5 min.", "Together these used 4.8 vCPU-hours."]}}